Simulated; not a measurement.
{"formula": "Sc6Fe2Ga", "space_group": "Immm", "property": "magnetic ground state among collinear orders", "method": {"name": "r²SCAN", "program": "dft", "known_error": "On metals of V to Ni other than oxides and halides in our tests, it told rightly whether a magnet has a net moment or is an antiferromagnet in 82 of 96, made strong magnets' net moments 14% too large on average, and gave moments to 13 of 22 that have no magnetic order. Its competing phases and elements may have used any of our builds. Put on one zero, their energies agreed within 0.13 meV per atom in nine of ten, but about one magnetic run in fifty ended in another state."}, "notes": ["The moments are spins alone, and a site's is that within a sphere whose radius is about 0.4 of its atom's shortest bond.", "A label such as Sc1 counts that element's sites, in the structure's order.", "Moments that are too large can reverse the polarisation's sign, as they do in iron.", "r²SCAN puts the magnetic metals Cr, Fe and Co too low in energy beside many of their compounds, so one that has been made can seem unstable, most of all where that element is among its competing phases.", "In our tests r²SCAN made most magnetic metals' net moments too large, a few by over half. A weak moment can be several times too large, and even a large one may not be real."], "caution": "Some of these results are doubtful; see the notes after them.", "values": {"magnetic_order": "ferromagnetic", "kind_of_order_is_decided_in_this_method": true, "net_moment_μB_per_formula_unit": 2.07, "magnetisation_T": 0.13, "site_moments_μB": {"Sc1": -0.21, "Sc2": -0.09, "Sc3": -0.27, "Fe1": 2.2, "Fe2": 2.04}, "spin_polarisation_at_fermi_level_percent": -15, "list_of_orders": [{"order": "parallel spins", "energy_meV_per_magnetic_atom": 0}, {"order": "spins opposed in none of the Fe2–Fe2 pairs at 2.17 Å, none of the Fe1–Fe2 pairs at 3.70 Å, half at 5.63 Å and all of the Fe1–Fe1 pairs at 6.53 Å", "energy_meV_per_magnetic_atom": 10.9}, {"order": "spins opposed in none of the Fe2–Fe2 pairs at 2.17 Å, none of the Fe1–Fe2 pairs at 3.70 Å, half at 5.63 Å and none of the Fe1–Fe1 pairs at 6.53 Å", "energy_meV_per_magnetic_atom": 11.5}, {"order": "spins opposed in all of the Fe2–Fe2 pairs at 2.17 Å, none of the Fe1–Fe2 pairs at 3.70 Å, half at 5.63 Å and all of the Fe1–Fe1 pairs at 6.53 Å", "energy_meV_per_magnetic_atom": 95}]}, "structure": {"cell": {"a": 8.8, "b": 8.92, "c": 9.219}, "sites": [["Sc", "8l", 0, 0.2079, 0.1819], ["Sc", "8m", 0.2962, 0, 0.2403], ["Sc", "8n", 0.3168, 0.2782, 0], ["Fe", "4e", 0.1291, 0, 0], ["Fe", "4i", 0, 0, 0.3822], ["Ga", "2b", 0, 0.5, 0.5], ["Ga", "2d", 0.5, 0, 0.5]], "relaxed_in": "r²SCAN", "starting_structure": "a calculated one from the Alexandria database"}, "ground_state": {"method": "r²SCAN", "program": "dft", "energy_above_hull_meV_per_atom": 54}, "notes_on_the_results": {"notes": ["By their coarse meshes of k-points, the list's energies can be several meV off.", "The polarisation is averaged over about 0.1 eV, and is negative since it favours the minority spin.", "The opposed moments on Sc are too small to count in the order's name, and over 0.5 μB they would make it ferrimagnetic.", "This is the lowest state found from 25 collinear starts. The list's distances and energies, per Fe, are from rougher runs with fewer k-points, on the structure relaxed from parallel spins. With the two compared states relaxed and with the full k-points, the best other state lies 6.9 meV per Fe higher. The list leaves out further states, from +21 up."]}}